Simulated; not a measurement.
{"material": "amorphous Hf₀.₆Ga₀.₄O₁.₈ on Si", "family": "amorphous insulators on silicon, germanium and other cubic channels", "design": {"channel": "Si", "host": "Hf", "guest": "Ga", "share": 0.4, "nitrogen": 0}, "what": "one periodic stack of amorphous Hf₀.₆Ga₀.₄O₁.₈ and Si(001), with two interfaces", "formula": "Ga16Hf24O88Si88", "method": "A stack is periodic, with two abrupt interfaces on Si(001), and has no native oxide, interlayer, hydrogen or fixed charge. The insulator has just enough extra anions to take the electrons of the faces' cut bonds. The insulator was melted and quenched between the faces by the learned potential PET-MAD, with every mass set to 25 u, under restraints that keep the channel whole, its back bonds free of anions, the anions apart and the film unpolarised. Then r²SCAN relaxed it for up to about eight steps at one k-point, with the channel's inner planes held, and lined up the two sides by the potentials at their atoms. The insulator's edges are medians over 6 cells of the glass alone, which PET-MAD quenched and r²SCAN relaxed. They are from PBE0 with 1/ε∞ of exact exchange, in one snapshot of PET-MAD's zero-point and 300 K vibrations. The channel's edges are HSE06's at r²SCAN's lattice, with the valence edge raised as spin–orbit coupling raises r²SCAN's. The code is our DFT code, but for the channel's lattice and spin–orbit shift and the glass's ε∞, which are VASP's.", "check_against_measurements": {"summary": "This method failed its check, against internal photoemission from one group on 12 channels and photoemission from seven groups on silicon. Between channels, a change in the insulator's conduction edge over the channel's valence edge was 0.68 eV off (root mean square), where 0.5 was allowed and predicting no change gives 0.70. A change of insulator was 0.69 eV off for electrons, against 0.64, and 0.87 for holes, against 0.92. Without silica, both were about twice as far off as predicting no change. Against internal photoemission, the conduction edges of insulators other than silica lay 0.5 eV too low on silicon, on average, and 0.5 eV too high on germanium. Barriers for holes were 0.7 eV too high on average, and Al₂O₃'s and HfO₂'s on silicon 0.9 to 2.3 eV too high. Nine of the alloy channels weren't compared, SiGe among them. The channel's gap, which the barrier for electrons subtracts, is unchecked, as are the density, the permittivity and the bonds.", "properties": {}}, "caveats": ["The potential feels no long-range field, and it sets where the ions near the interface end up, and so the interface's dipole. Melting eight pairs again in r²SCAN moved their mean barriers by up to 0.7 eV, and the standard errors leave that out.", "A stack has a gap if r²SCAN gives it over 0.3 eV at its one k-point. The others are averaged in, and the mean is unsound if they are the majority.", "By our own rule, a cell is partly crystallised if its cations' strongest Bragg peak is over half a perfect crystal's. Glassy ones have 0.15 to 0.4 of it, and some lie between.", "The hybrid's gaps of these glasses can miss those of real films by about 2 eV either way. Silica's is 9.9 eV against a measured 8.9 (Afanas'ev and Stesmans, 2000)."], "against_photoemission": "This very pair wasn't compared. In the check's HfO₂ on Si, the insulator's conduction edge over the channel's valence edge is 0.65 eV below the median of 3 series of measurements (whose values span 0.1 eV), and the barrier for holes is 1.12 eV above the median of 6 series of measurements (whose values span 0.6 eV). In the check's Hf₀.₇Si₀.₃O₂ on Si, the insulator's conduction edge over the channel's valence edge is 0.37 eV below the median of 2 series of measurements (whose values span 0.5 eV), and the barrier for holes is 1.20 eV above the median of 2 series of measurements (whose values span 0.6 eV). In the check's Hf₀.₉Si₀.₁O₂ on Si, the insulator's conduction edge over the channel's valence edge is 0.25 eV below one group's measured value, and the barrier for holes is 0.63 eV above one group's measured value. This design may miss by another amount.", "this_stack": {"electron_barrier_ev": 0.52, "hole_barrier_ev": 4.138, "r2scan_gap_at_one_k_point_ev": 0.656}, "mean_of_all_stacks": {"electron_barrier_ev": 0.793, "hole_barrier_ev": 3.866, "percent_with_a_gap": 90.0}, "partly_crystallised": false, "strongest_bragg_peak_of_the_cations": 0.255, "mean_atom_of_the_channel_faces": {"bonds_to_insulator_anions": 1.938, "bonds_to_insulator_cations": 0.0, "bonds_along_the_face": 0.0, "share_with_under_four_bonds": 0.062}, "largest_force_left_ev_angstrom": 0.118, "quench_ps": 13.8, "structure_from_learned_potential": {"lattice_angstrom": [[10.88, 0.0, 0.0], [0.0, 10.88, 0.0], [0.0, 0.0, 31.285]], "sites_fractional": [["Si", 0.9709, 0.9689, 0.4204], ["Si", 0.2716, 0.2695, 0.437], ["Si", 0.0284, 0.5177, 0.4382], ["Si", 0.2412, 0.7214, 0.4321], ["Si", 0.5349, 0.0256, 0.4439], ["Si", 0.7329, 0.2427, 0.4326], ["Si", 0.4724, 0.4837, 0.4334], ["Si", 0.7717, 0.7686, 0.4359], ["Si", 0.1269, 0.3727, 0.3932], ["Si", 0.382, 0.1218, 0.3967], ["Si", 0.1353, 0.8698, 0.3904], ["Si", 0.3748, 0.6202, 0.3868], ["Si", 0.6207, 0.3791, 0.3907], ["Si", 0.8717, 0.132, 0.3891], ["Si", 0.6243, 0.8768, 0.3954], ["Si", 0.8785, 0.6213, 0.3945], ["Si", 0.0035, 0.2525, 0.348], ["Si", 0.2558, 0.0045, 0.3496], ["Si", 0.9984, 0.7474, 0.3483], ["Si", 0.2461, 0.4958, 0.3465], ["Si", 0.498, 0.2479, 0.3487], ["Si", 0.7464, 0.9969, 0.348], ["Si", 0.5029, 0.7532, 0.3487], ["Si", 0.7514, 0.5021, 0.349], ["Si", 0.125, 0.125, 0.3043], ["Si", 0.375, 0.375, 0.3043], ["Si", 0.125, 0.625, 0.3043], ["Si", 0.375, 0.875, 0.3043], ["Si", 0.625, 0.125, 0.3043], ["Si", 0.875, 0.375, 0.3043], ["Si", 0.625, 0.625, 0.3043], ["Si", 0.875, 0.875, 0.3043], ["Si", 0.0, 0.0, 0.2608], ["Si", 0.25, 0.25, 0.2608], ["Si", 0.0, 0.5, 0.2608], ["Si", 0.25, 0.75, 0.2608], ["Si", 0.5, 0.0, 0.2608], ["Si", 0.75, 0.25, 0.2608], ["Si", 0.5, 0.5, 0.2608], ["Si", 0.75, 0.75, 0.2608], ["Si", 0.125, 0.375, 0.2173], ["Si", 0.375, 0.125, 0.2173], ["Si", 0.125, 0.875, 0.2173], ["Si", 0.375, 0.625, 0.2173], ["Si", 0.625, 0.375, 0.2173], ["Si", 0.875, 0.125, 0.2173], ["Si", 0.625, 0.875, 0.2173], ["Si", 0.875, 0.625, 0.2173], ["Si", 0.0, 0.25, 0.1739], ["Si", 0.25, 0.0, 0.1739], ["Si", 0.0, 0.75, 0.1739], ["Si", 0.25, 0.5, 0.1739], ["Si", 0.5, 0.25, 0.1739], ["Si", 0.75, 0.0, 0.1739], ["Si", 0.5, 0.75, 0.1739], ["Si", 0.75, 0.5, 0.1739], ["Si", 0.125, 0.125, 0.1304], ["Si", 0.375, 0.375, 0.1304], ["Si", 0.125, 0.625, 0.1304], ["Si", 0.375, 0.875, 0.1304], ["Si", 0.625, 0.125, 0.1304], ["Si", 0.875, 0.375, 0.1304], ["Si", 0.625, 0.625, 0.1304], ["Si", 0.875, 0.875, 0.1304], ["Si", 0.0043, 0.9968, 0.0877], ["Si", 0.2475, 0.2529, 0.0878], ["Si", 0.0017, 0.502, 0.0847], ["Si", 0.2528, 0.7459, 0.0835], ["Si", 0.5016, 0.9969, 0.0866], ["Si", 0.7497, 0.2499, 0.0853], ["Si", 0.504, 0.4948, 0.0833], ["Si", 0.7531, 0.7493, 0.087], ["Si", 0.1256, 0.373, 0.0413], ["Si", 0.3732, 0.1255, 0.0467], ["Si", 0.125, 0.875, 0.0413], ["Si", 0.3796, 0.6209, 0.0376], ["Si", 0.6294, 0.3653, 0.0361], ["Si", 0.8829, 0.1246, 0.0454], ["Si", 0.6265, 0.8702, 0.0432], ["Si", 0.884, 0.6364, 0.041], ["Si", 0.0202, 0.2255, 0.9976], ["Si", 0.2322, 0.0246, 0.0026], ["Si", 0.9814, 0.7893, 0.9915], ["Si", 0.275, 0.4665, 0.9966], ["Si", 0.4727, 0.2465, 0.9952], ["Si", 0.7703, 0.986, 0.0044], ["Si", 0.5336, 0.7247, 0.9953], ["Si", 0.7467, 0.5232, 0.9997], ["O", 0.1289, 0.4308, 0.8665], ["O", 0.0672, 0.7174, 0.642], ["O", 0.755, 0.3502, 0.7109], ["O", 0.133, 0.6241, 0.4438], ["Ga", 0.9, 0.3853, 0.6819], ["O", 0.8077, 0.3728, 0.7928], ["O", 0.8111, 0.7381, 0.6133], ["O", 0.1606, 0.4559, 0.5989], ["Ga", 0.2115, 0.2137, 0.8311], ["O", 0.6391, 0.134, 0.4471], ["O", 0.1454, 0.746, 0.854], ["O", 0.2031, 0.2241, 0.6624], ["O", 0.039, 0.7726, 0.9436], ["O", 0.0436, 0.4643, 0.6826], ["Hf", 0.2775, 0.8825, 0.8319], ["Hf", 0.7791, 0.5248, 0.838], ["Hf", 0.9114, 0.6951, 0.6772], ["Hf", 0.236, 0.1371, 0.5389], ["Hf", 0.0771, 0.6059, 0.5856], ["Ga", 0.0634, 0.8545, 0.8944], ["Hf", 0.4232, 0.584, 0.7015], ["O", 0.8698, 0.3847, 0.8693], ["Ga", 0.0984, 0.5788, 0.8462], ["O", 0.3119, 0.7712, 0.4737], ["Hf", 0.2674, 0.8088, 0.5336], ["O", 0.3491, 0.5333, 0.646], ["O", 0.4095, 0.4133, 0.8843], ["O", 0.9302, 0.6262, 0.8312], ["O", 0.1274, 0.9064, 0.787], ["O", 0.8058, 0.105, 0.7868], ["O", 0.2465, 0.2242, 0.8898], ["O", 0.5291, 0.2242, 0.7779], ["O", 0.2793, 0.462, 0.7186], ["Ga", 0.5112, 0.5332, 0.8671], ["O", 0.0607, 0.1802, 0.8059], ["Hf", 0.0427, 0.1123, 0.6358], ["O", 0.4009, 0.1272, 0.561], ["O", 0.2522, 0.1003, 0.7424], ["O", 0.6605, 0.6097, 0.8798], ["Hf", 0.3462, 0.0682, 0.9061], ["O", 0.4781, 0.164, 0.95], ["O", 0.7359, 0.0704, 0.6678], ["Ga", 0.5157, 0.0078, 0.5514], ["O", 0.1834, 0.9719, 0.8812], ["O", 0.3123, 0.3348, 0.8067], ["Ga", 0.5198, 0.8804, 0.6965], ["O", 0.919, 0.2501, 0.6466], ["O", 0.4287, 0.0299, 0.6975], ["O", 0.9828, 0.0659, 0.7165], ["O", 0.9354, 0.8802, 0.8552], ["O", 0.8478, 0.247, 0.5588], ["O", 0.8313, 0.4994, 0.9582], ["O", 0.9791, 0.7002, 0.734], ["Hf", 0.798, 0.0082, 0.7275], ["Hf", 0.9954, 0.7709, 0.7916], ["O", 0.1128, 0.1672, 0.5831], ["Hf", 0.7828, 0.9565, 0.8347], ["O", 0.9127, 0.5253, 0.5756], ["O", 0.3135, 0.0733, 0.8199], ["O", 0.1943, 0.9678, 0.5273], ["Ga", 0.2732, 0.4841, 0.7771], ["Ga", 0.0941, 0.0588, 0.7606], ["O", 0.6909, 0.3018, 0.9236], ["O", 0.7246, 0.722, 0.4817], ["O", 0.1485, 0.5859, 0.7906], ["O", 0.5729, 0.8538, 0.6402], ["Ga", 0.6544, 0.4429, 0.6701], ["O", 0.8008, 0.1294, 0.8674], ["O", 0.5001, 0.152, 0.8695], ["O", 0.4371, 0.857, 0.5641], ["Ga", 0.216, 0.8055, 0.6475], ["O", 0.507, 0.9857, 0.492], ["Hf", 0.5412, 0.7176, 0.786], ["O", 0.3737, 0.3769, 0.4467], ["Ga", 0.8457, 0.3588, 0.9286], ["Ga", 0.4628, 0.291, 0.8388], ["O", 0.8142, 0.5367, 0.6627], ["Hf", 0.5646, 0.8001, 0.8872], ["Hf", 0.6468, 0.1348, 0.9134], ["O", 0.4161, 0.9114, 0.877], ["O", 0.1226, 0.6965, 0.5351], ["Hf", 0.8633, 0.3945, 0.5234], ["O", 0.8782, 0.8771, 0.4452], ["O", 0.3742, 0.3569, 0.9837], ["O", 0.2738, 0.7304, 0.597], ["O", 0.6094, 0.9744, 0.7413], ["O", 0.6535, 0.8188, 0.8242], ["O", 0.1282, 0.1245, 0.9861], ["O", 0.1786, 0.9716, 0.6533], ["Hf", 0.6382, 0.3816, 0.7652], ["O", 0.8561, 0.8801, 0.7756], ["O", 0.2215, 0.4997, 0.9495], ["Hf", 0.4655, 0.7216, 0.6112], ["O", 0.6729, 0.9469, 0.8898], ["O", 0.5903, 0.6657, 0.5656], ["O", 0.2194, 0.2198, 0.4822], ["O", 0.5832, 0.5899, 0.6435], ["O", 0.7142, 0.4937, 0.5351], ["O", 0.7958, 0.3118, 0.4717], ["Hf", 0.7659, 0.1926, 0.6101], ["Hf", 0.44, 0.06, 0.7648], ["O", 0.3029, 0.9832, 0.9595], ["O", 0.5072, 0.5563, 0.4762], ["O", 0.7079, 0.0634, 0.967], ["O", 0.8681, 0.8866, 0.9839], ["O", 0.6614, 0.04, 0.5831], ["O", 0.6898, 0.3638, 0.6192], ["O", 0.6736, 0.5728, 0.7841], ["O", 0.9913, 0.4686, 0.485], ["O", 0.539, 0.4395, 0.7128], ["O", 0.5479, 0.7275, 0.7218], ["Ga", 0.249, 0.3962, 0.9052], ["O", 0.4512, 0.6839, 0.847], ["Hf", 0.8852, 0.2365, 0.8259], ["Hf", 0.7344, 0.5727, 0.5974], ["Hf", 0.7507, 0.916, 0.6272], ["O", 0.9018, 0.0218, 0.6107], ["O", 0.5857, 0.4094, 0.8304], ["O", 0.8198, 0.8539, 0.6866], ["Hf", 0.2064, 0.4139, 0.6595], ["Ga", 0.6237, 0.6181, 0.5093], ["O", 0.4124, 0.5847, 0.7697], ["Ga", 0.2755, 0.085, 0.6842], ["O", 0.9676, 0.2679, 0.9518], ["O", 0.6337, 0.6155, 0.9871], ["O", 0.5115, 0.7735, 0.9468], ["O", 0.4132, 0.8772, 0.7847], ["O", 0.3645, 0.7689, 0.6744]]}, "structure_after_r2scan": {"lattice_angstrom": [[10.88, 0.0, 0.0], [0.0, 10.88, 0.0], [0.0, 0.0, 31.285]], "sites_fractional": [["Si", 0.9654, 0.9655, 0.4195], ["Si", 0.2698, 0.2705, 0.4355], ["Si", 0.0272, 0.519, 0.4382], ["Si", 0.2375, 0.7213, 0.4319], ["Si", 0.5311, 0.0273, 0.4433], ["Si", 0.7283, 0.2411, 0.4335], ["Si", 0.4694, 0.4821, 0.4336], ["Si", 0.7692, 0.77, 0.437], ["Si", 0.1247, 0.3743, 0.3933], ["Si", 0.3803, 0.1223, 0.3966], ["Si", 0.1336, 0.8703, 0.3905], ["Si", 0.3741, 0.621, 0.3876], ["Si", 0.6195, 0.379, 0.3916], ["Si", 0.8701, 0.1338, 0.3901], ["Si", 0.6229, 0.8778, 0.3961], ["Si", 0.8763, 0.6221, 0.3957], ["Si", 0.0028, 0.2521, 0.3479], ["Si", 0.2552, 0.0041, 0.3492], ["Si", 0.9962, 0.7465, 0.3484], ["Si", 0.2461, 0.4964, 0.3466], ["Si", 0.4979, 0.248, 0.3486], ["Si", 0.7461, 0.9964, 0.3483], ["Si", 0.5025, 0.7531, 0.3488], ["Si", 0.7507, 0.5014, 0.3493], ["Si", 0.125, 0.125, 0.3043], ["Si", 0.375, 0.375, 0.3043], ["Si", 0.125, 0.625, 0.3043], ["Si", 0.375, 0.875, 0.3043], ["Si", 0.625, 0.125, 0.3043], ["Si", 0.875, 0.375, 0.3043], ["Si", 0.625, 0.625, 0.3043], ["Si", 0.875, 0.875, 0.3043], ["Si", 0.0, 0.0, 0.2608], ["Si", 0.25, 0.25, 0.2608], ["Si", 0.0, 0.5, 0.2608], ["Si", 0.25, 0.75, 0.2608], ["Si", 0.5, 0.0, 0.2608], ["Si", 0.75, 0.25, 0.2608], ["Si", 0.5, 0.5, 0.2608], ["Si", 0.75, 0.75, 0.2608], ["Si", 0.125, 0.375, 0.2173], ["Si", 0.375, 0.125, 0.2173], ["Si", 0.125, 0.875, 0.2173], ["Si", 0.375, 0.625, 0.2173], ["Si", 0.625, 0.375, 0.2173], ["Si", 0.875, 0.125, 0.2173], ["Si", 0.625, 0.875, 0.2173], ["Si", 0.875, 0.625, 0.2173], ["Si", 0.0, 0.25, 0.1739], ["Si", 0.25, 0.0, 0.1739], ["Si", 0.0, 0.75, 0.1739], ["Si", 0.25, 0.5, 0.1739], ["Si", 0.5, 0.25, 0.1739], ["Si", 0.75, 0.0, 0.1739], ["Si", 0.5, 0.75, 0.1739], ["Si", 0.75, 0.5, 0.1739], ["Si", 0.125, 0.125, 0.1304], ["Si", 0.375, 0.375, 0.1304], ["Si", 0.125, 0.625, 0.1304], ["Si", 0.375, 0.875, 0.1304], ["Si", 0.625, 0.125, 0.1304], ["Si", 0.875, 0.375, 0.1304], ["Si", 0.625, 0.625, 0.1304], ["Si", 0.875, 0.875, 0.1304], ["Si", 0.0029, 0.9977, 0.088], ["Si", 0.2461, 0.2535, 0.0885], ["Si", 0.9997, 0.5035, 0.0854], ["Si", 0.251, 0.747, 0.0841], ["Si", 0.5005, 0.9975, 0.0873], ["Si", 0.7482, 0.2513, 0.0858], ["Si", 0.5024, 0.4955, 0.0836], ["Si", 0.7517, 0.7506, 0.0872], ["Si", 0.1214, 0.3733, 0.0425], ["Si", 0.3708, 0.1245, 0.0479], ["Si", 0.1222, 0.8743, 0.0416], ["Si", 0.3756, 0.6218, 0.0383], ["Si", 0.627, 0.3659, 0.0365], ["Si", 0.8798, 0.1253, 0.0462], ["Si", 0.6231, 0.8717, 0.0436], ["Si", 0.8819, 0.6366, 0.0414], ["Si", 0.0167, 0.2266, 0.9995], ["Si", 0.2283, 0.0262, 0.0045], ["Si", 0.9758, 0.7901, 0.9934], ["Si", 0.2696, 0.4667, 0.9987], ["Si", 0.4669, 0.2482, 0.9976], ["Si", 0.7667, 0.9877, 0.0059], ["Si", 0.5294, 0.7254, 0.9974], ["Si", 0.7423, 0.525, 0.001], ["O", 0.1181, 0.4333, 0.8677], ["O", 0.0554, 0.7254, 0.6428], ["O", 0.7481, 0.3607, 0.7125], ["O", 0.1336, 0.6223, 0.4463], ["Ga", 0.8923, 0.3917, 0.6821], ["O", 0.7921, 0.3736, 0.795], ["O", 0.7973, 0.7463, 0.6145], ["O", 0.1541, 0.4664, 0.5991], ["Ga", 0.1976, 0.2191, 0.8333], ["O", 0.6356, 0.1343, 0.4504], ["O", 0.1293, 0.7479, 0.8534], ["O", 0.1922, 0.2303, 0.6621], ["O", 0.0312, 0.7712, 0.9448], ["O", 0.0394, 0.4648, 0.6833], ["Hf", 0.2607, 0.887, 0.8332], ["Hf", 0.7665, 0.525, 0.8397], ["Hf", 0.8989, 0.7053, 0.6778], ["Hf", 0.2272, 0.1408, 0.5372], ["Hf", 0.0692, 0.6155, 0.5857], ["Ga", 0.0491, 0.8542, 0.8955], ["Hf", 0.4143, 0.5898, 0.7025], ["O", 0.8595, 0.3864, 0.8708], ["Ga", 0.086, 0.5787, 0.845], ["O", 0.3056, 0.7748, 0.474], ["Hf", 0.2597, 0.8132, 0.533], ["O", 0.3417, 0.5453, 0.6462], ["O", 0.3964, 0.4141, 0.8851], ["O", 0.9174, 0.6268, 0.8311], ["O", 0.1114, 0.9109, 0.7877], ["O", 0.7896, 0.1085, 0.7889], ["O", 0.2329, 0.2262, 0.8919], ["O", 0.5151, 0.2282, 0.7798], ["O", 0.2736, 0.4638, 0.718], ["Ga", 0.4998, 0.5333, 0.8689], ["O", 0.047, 0.1831, 0.8082], ["Hf", 0.0335, 0.1204, 0.6337], ["O", 0.3896, 0.1292, 0.561], ["O", 0.2373, 0.105, 0.7433], ["O", 0.6489, 0.6111, 0.881], ["Hf", 0.3343, 0.0704, 0.9076], ["O", 0.4706, 0.166, 0.952], ["O", 0.7216, 0.0772, 0.6689], ["Ga", 0.5058, 0.0114, 0.5502], ["O", 0.1682, 0.9736, 0.8827], ["O", 0.3, 0.3357, 0.8078], ["Ga", 0.5039, 0.886, 0.6975], ["O", 0.909, 0.2548, 0.6475], ["O", 0.4136, 0.0355, 0.6988], ["O", 0.966, 0.0711, 0.7197], ["O", 0.9198, 0.8813, 0.8566], ["O", 0.8408, 0.2559, 0.5606], ["O", 0.8254, 0.5018, 0.9589], ["O", 0.9648, 0.7082, 0.7347], ["Hf", 0.784, 0.0143, 0.7287], ["Hf", 0.978, 0.7771, 0.7929], ["O", 0.1038, 0.1753, 0.5814], ["Hf", 0.7673, 0.9601, 0.8367], ["O", 0.9055, 0.534, 0.5767], ["O", 0.2981, 0.0775, 0.8214], ["O", 0.1846, 0.971, 0.5283], ["Ga", 0.2641, 0.4822, 0.7769], ["Ga", 0.0802, 0.0646, 0.7623], ["O", 0.6845, 0.3032, 0.9253], ["O", 0.7198, 0.7266, 0.4832], ["O", 0.1386, 0.5822, 0.7901], ["O", 0.5603, 0.8574, 0.6418], ["Ga", 0.6475, 0.4511, 0.6713], ["O", 0.7904, 0.1306, 0.8697], ["O", 0.4883, 0.1541, 0.871], ["O", 0.4286, 0.8603, 0.5651], ["Ga", 0.2048, 0.8129, 0.6478], ["O", 0.4965, 0.986, 0.4916], ["Hf", 0.528, 0.7209, 0.788], ["O", 0.3721, 0.3752, 0.4483], ["Ga", 0.8398, 0.3594, 0.9306], ["Ga", 0.4521, 0.2912, 0.8392], ["O", 0.8083, 0.544, 0.6635], ["Hf", 0.5491, 0.8029, 0.8889], ["Hf", 0.6363, 0.1374, 0.9161], ["O", 0.4001, 0.9118, 0.8782], ["O", 0.1143, 0.7031, 0.5351], ["Hf", 0.8569, 0.3997, 0.5228], ["O", 0.877, 0.8774, 0.4474], ["O", 0.3701, 0.3588, 0.9855], ["O", 0.2619, 0.737, 0.5978], ["O", 0.5935, 0.9803, 0.7425], ["O", 0.6393, 0.8214, 0.8259], ["O", 0.1259, 0.1272, 0.9877], ["O", 0.1637, 0.9787, 0.6538], ["Hf", 0.626, 0.3871, 0.7662], ["O", 0.8379, 0.8833, 0.7773], ["O", 0.2124, 0.4989, 0.9518], ["Hf", 0.4548, 0.7236, 0.6117], ["O", 0.6569, 0.9501, 0.8913], ["O", 0.5781, 0.6657, 0.5664], ["O", 0.2135, 0.2192, 0.4806], ["O", 0.5762, 0.5972, 0.6452], ["O", 0.7092, 0.4996, 0.5358], ["O", 0.7889, 0.312, 0.4733], ["Hf", 0.7548, 0.1993, 0.6102], ["Hf", 0.4241, 0.0635, 0.7661], ["O", 0.2968, 0.9845, 0.9606], ["O", 0.5024, 0.5536, 0.4773], ["O", 0.7035, 0.066, 0.9685], ["O", 0.8642, 0.8888, 0.9851], ["O", 0.6481, 0.0465, 0.5841], ["O", 0.6814, 0.3717, 0.6204], ["O", 0.6608, 0.5755, 0.7856], ["O", 0.9872, 0.4699, 0.4854], ["O", 0.5303, 0.4449, 0.7131], ["O", 0.5343, 0.7345, 0.724], ["Ga", 0.2371, 0.3985, 0.9068], ["O", 0.4394, 0.6834, 0.8485], ["Hf", 0.8716, 0.2379, 0.8278], ["Hf", 0.727, 0.5777, 0.5975], ["Hf", 0.7366, 0.9241, 0.6282], ["O", 0.8886, 0.0297, 0.6117], ["O", 0.574, 0.4116, 0.8319], ["O", 0.8059, 0.8614, 0.6879], ["Hf", 0.2003, 0.4197, 0.6589], ["Ga", 0.6164, 0.6223, 0.5093], ["O", 0.402, 0.5854, 0.7706], ["Ga", 0.2613, 0.0911, 0.685], ["O", 0.9623, 0.2684, 0.9535], ["O", 0.6302, 0.6178, 0.9881], ["O", 0.5028, 0.7744, 0.9488], ["O", 0.3978, 0.8812, 0.7864], ["O", 0.351, 0.7767, 0.6761]]}, "definitions": "The barrier for holes is the channel's valence edge less the insulator's, and that for electrons is the insulator's conduction edge less the channel's. By our own rule, the glass's valence edge passes over one filled level for every 20 anions, which in oxides usually puts it 0.2 to 0.7 eV under the highest, and with nitrogen can put it further. Its conduction edge passes over up to as many empty levels that are spread over fewer than ten atoms.", "run_times": ["r²SCAN and HSE06 on the channel's crystal in our DFT code (8 atoms): 26 s on 16 vCPUs (Intel Xeon).", "melt, quench and vibrations of the glass with PET-MAD, 6 runs (112 atoms): 1,640 to 2,486 s each on 4 vCPUs (AMD EPYC).", "r²SCAN relaxation of the glass in our DFT code, 6 runs (112 atoms): 163 to 326 s each on 16 vCPUs (AMD EPYC, Intel Xeon).", "levels of the glass in our DFT code, once with HSE06 and twice with dielectric-dependent PBE0, 6 runs (112 atoms): 487 to 642 s each on 16 vCPUs (AMD EPYC).", "melt and quench of the insulator on the channel with PET-MAD, 10 runs (216 atoms): 595 to 1,636 s each on 16 vCPUs (AMD EPYC, Intel Xeon).", "r²SCAN relaxation of the stack in our DFT code, 10 runs (216 atoms): 131 to 555 s each on 16 vCPUs (AMD EPYC, Intel Xeon)."]}